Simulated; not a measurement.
{"formula": "Sc2MnIr3Si4", "space_group": "P-4m2", "property": "Bader charges", "method": {"name": "r²SCAN, with Bader's analysis of the density", "program": "our DFT code", "known_error": "In our tests on over 100 crystals, our DFT code's and VASP's mean charges of an element differed by 0.01 e in the median, and by about 0.3 e at most, in perchlorates, where our DFT code's match a calculation with all the electrons."}, "notes": ["Sites are numbered by element in the order of the structure's list, and are given only where an element's atoms differ by 0.05 e or more.", "A Bader charge is not an oxidation state: in a salt it's usually smaller, and in an alloy it also counts how the atoms share the space.", "Our own script averages the atoms' charges, and gives any maximum of the density on a bond between two like atoms of a non-metal or metalloid to those atoms.", "Electrons between the atoms, as in an electride, count as an atom's unless the density has a maximum there.", "The values leave out spin–orbit coupling.", "The remaining notes are on the crystal's structure and ground state.", "r²SCAN can give a metal moments that are too large, or that the real one lacks, and can choose the wrong order."], "caution": "The crystal's structure or ground state is in some doubt; see the notes after the results.", "values": {"mean_charges_e": {"Sc": 1.68, "Mn": 0.51, "Ir": -2.49, "Si": 0.9}, "charges_of_unlike_sites_e": {"Ir1": -1.88, "Ir2": -2.8, "Si1": 1.49, "Si2": 1.54, "Si3": 0.29}, "mean_basin_volumes_Å3": {"Sc": 11.1, "Mn": 11.8, "Ir": 25.7, "Si": 11.5}}, "structure": {"cell": {"a": 3.886, "c": 10.399}, "sites": [["Sc", "2g", 0, 0.5, 0.2425], ["Mn", "1a", 0, 0, 0], ["Ir", "1b", 0.5, 0.5, 0], ["Ir", "2g", 0, 0.5, 0.6335], ["Si", "1c", 0.5, 0.5, 0.5], ["Si", "1d", 0, 0, 0.5], ["Si", "2g", 0, 0.5, 0.8593]], "relaxed_in": "r²SCAN", "starting_structure": "a calculated one from the Alexandria database"}, "ground_state": {"method": "r²SCAN", "program": "our DFT code", "energy_above_hull_meV_per_atom": 65, "magnetic_order": "antiferromagnetic", "kind_of_order_is_decided_in_this_method": false}, "notes_on_the_results": {"notes": ["The remaining notes are on the crystal's structure and ground state.", "The magnetic order is undecided, since the lowest states are too close to rank with confidence.", "In its magnetic order, a distortion strains the crystal by up to 0.3%, which is averaged out in the structure that is given."]}, "run_times": {"this_property": ["Our DFT code, r²SCAN single point with Bader charges (20 atoms, 400 k-points, spin-polarised): 92 s on 16 vCPUs (Intel Xeon)."]}}